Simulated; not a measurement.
{"series": "Co(PF3)* → Co* + PF3* on CoSi(100)", "what_changes": "the layer that covers the face", "about": "These values are gathered from the members' own records, and the series may have further members that aren't given here. A pair of members is compared in the methods that have both. The methods disagree on it if two put it in opposite orders, each by more than any stated margin, and it's otherwise too close to tell if one is within that margin. Signs are counted likewise. A percentage is null where the mean size is within the margin. Agreement between methods doesn't show that they're right.", "quantities": [{"quantity": "the top above the reactants, in eV", "methods_and_checks": ["Plane-wave PAW DFT. rev-vdW-DF2 made the structures and vibrations, from starts that learned potentials proposed, and r²SCAN+rVV10, optB88-vdW and RPBE are single points on those structures. optB88-vdW is close kin to rev-vdW-DF2, so their agreement shows little. RPBE has no dispersion, so it binds large fragments too weakly, to the slab and to each other. A star marks what is adsorbed. Energies are electronic, with no zero-point energy unless they say so. PET-MAD ran with D3 dispersion. A covered cell keeps its whole layer, and no barrier to getting through that is counted. Against 15 barriers of small molecules on Ru, Rh, Ir and NiAl, derived from measurements (three are those of functionals that match molecular beams, one of them RPBE), the mean absolute error was 0.41 eV (46% of the mean size) in rev-vdW-DF2, 0.50 (55%) in r²SCAN+rVV10, 0.35 (39%) in optB88-vdW and 0.16 (18%) in RPBE. On average rev-vdW-DF2 put the 7 from the gas 0.56 eV (77%) too low, the 5 splittings on the surface 0.29 eV (31%) too low and the 3 recombinations 0.28 eV (22%) too high. In rev-vdW-DF2, 29 differences between them of over 0.2 eV (0.87 on average) were 58% off, and 86% had the right sign. So rev-vdW-DF2 missed our pass mark (0.2 eV and 25%, with differences under 50% off and 85% right in sign). RPBE met it. Trends between faces are barely tested. No measured case had a halogen, a precursor or a large ligand, or was on Mo or a silicide. That check is of clean faces. Among spectators only two values were checked, water's binding among O on Ru and CO's barrier to burning among O on Rh (with 0.44 of a layer, against the measured 0.5), and the mean absolute error was 0.18 eV (20% of the mean size) in rev-vdW-DF2, 0.33 (37%) in r²SCAN+rVV10, 0.18 (21%) in optB88-vdW and 0.27 (30%) in RPBE. These are too few for a pass."], "members": [{"member": "none", "rev-vdW-DF2": 0.45, "optB88-vdW": 0.42, "RPBE": 0.28}, {"member": "Si*, 18 in the cell, or 15.4 a nm²", "note": "Its own record lists doubts. ", "rev-vdW-DF2": 0.94, "r²SCAN+rVV10": 1.08, "optB88-vdW": 0.96, "RPBE": 1.36}]}]}